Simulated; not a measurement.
{"formula": "BaGaAlO4", "space_group": "C2", "property": "piezoelectric response", "method": {"name": "r²SCAN, from the Berry phases and stresses of strained cells, the Born charges and the vibrations at Γ, at 0 K", "program": "dft", "known_error": "In our tests of r²SCAN on three crystals like wurtzite, d₃₃ was 2 to 20% from the measured one, and a soft crystal's coefficients, or those whose electrons' and atoms' parts largely cancel, can be much further off."}, "notes": ["The coefficients are the independent ones of one domain, in Voigt's notation, with x along a and y in the plane of a and b. e is for a held strain, and d for a free crystal. Both change sign in the inverted crystal.", "The remaining notes are on the crystal's structure and ground state.", "The gap in r²SCAN is typically 20 to 30% too narrow, by our tests."], "caution": "The crystal's structure or ground state is in some doubt; see the notes after the results.", "structure": {"cell": {"a": 9.174, "b": 5.258, "c": 8.92, "beta": 91.87}, "sites": [["Ba", "4c", 0.008, 0, 0.2401], ["Ga", "4c", 0.1655, 0.4706, 0.5552], ["Al", "4c", 0.1669, 0.5218, 0.9451], ["O", "2a", 0, 0.6474, 0], ["O", "2b", 0, 0.2889, 0.5], ["O", "4c", 0.1657, 0.5812, 0.7508], ["O", "4c", 0.1794, 0.7488, 0.4356], ["O", "4c", 0.1829, 0.1938, 0.9804]], "relaxed_in": "r²SCAN", "starting_structure": "a calculated one from the Materials Project"}, "values": {"largest_longitudinal_e_C_per_m2": 0.95, "largest_longitudinal_d_pC_per_N": 10.2, "largest_shear_d_pC_per_N": 15.3, "size_of_hydrostatic_d_pC_per_N": 6.1, "largest_longitudinal_g_mV_m_per_N": 113, "largest_thickness_coupling_k2_percent": 8.7, "largest_shear_thickness_coupling_k2_percent": 6.6, "largest_clamped_film_e31f_C_per_m2": 0.7, "largest_harvesting_figure_GPa": 4.2, "e_C_per_m2": {"e14": -0.25, "e16": -0.49, "e21": -0.42, "e22": -0.95, "e23": -0.14, "e25": -0.26, "e34": 0.14, "e36": 0.18}, "d_pC_per_N": {"d14": -4.5, "d16": -15.3, "d21": 1.8, "d22": -10.2, "d23": 2.3, "d25": -7.0, "d34": 2.6, "d36": 5.4}, "elastic_constants_GPa": {"C11": 123, "C12": 63.9, "C13": 49.7, "C22": 118, "C23": 49.8, "C33": 138, "C44": 50.2, "C55": 47.8, "C66": 31.7, "C15": 15.4, "C25": -2.9, "C35": 6.1, "C46": 1.5}}, "ground_state": {"method": "r²SCAN", "program": "dft", "energy_above_hull_meV_per_atom": 14, "magnetic_order": "none"}, "notes_on_the_results": {"notes": ["The longitudinal e is largest in size along (x, y, z) = (0.26, 0.96, 0.05), at −0.95 C/m². Of that, +0.14 comes from the electrons with the atoms held, and −1.09 from the atoms' shifts.", "A plate's most nearly longitudinal thickness vibration has a coupling k² of up to 8.7%, with the plate's normal along b. Along it, the static permittivity with the cell held is 9.0, and the stiffness against stretching is 118 GPa. A shear thickness vibration's k² is up to 6.6%, with the normal along (x, y, z) = (0.99, 0.00, 0.13). Its motion is along (x, y, z) = (0.00, 1.00, 0.00), with an e of 0.49 C/m² in size and a stiffness at zero field of 32.4 GPa. The static permittivity along that normal is 11.8.", "In a film that its substrate holds in the plane, the transverse coefficient e₃₁,f, which is the charge on its faces for a stretch in the plane, is up to 0.70 C/m² in size, with the film's normal along (x, y, z) = (−0.33, 0.50, 0.80). With that normal, e₃₁,f is −0.70 C/m² for a stretch along (x, y, z) = (−0.45, 0.67, −0.60), against +0.04 for one across that. Of the −0.70, +0.19 comes from the electrons with the atoms held, and −0.89 from the atoms' shifts. The harvesting figure e₃₁,f²/ε is up to 4.2 GPa, with the normal along (x, y, z) = (−0.23, 0.55, 0.80), where e₃₁,f is 0.69 C/m² in size and the film's relative permittivity is 12.8.", "In size, the largest longitudinal d is 10.2 pC/N, along b. The largest voltage coefficient g of a plate with electrodes on its faces, which is d over the free crystal's permittivity, both along its normal, is 113 mV m/N, along b. The largest shear coefficient of any cut is 15.3 pC/N in size, with the field along a, and the shear in a plane that contains the field. The hydrostatic coefficient, which is the polarisation that an equal pressure on all sides gives, is 6.1 pC/N in size. For a field along the polar axis, in whichever sense gives the larger result, the least of the three principal strain coefficients is −5.5 pC/N.", "The remaining notes are on the crystal's structure and ground state.", "The crystal's relaxation moved far from the starting structure."]}, "run_times": {"this_property": ["r²SCAN DFPT Γ-point phonons, permittivity and Born charges with their ground state (14 atoms, 50 k-points, further k-points of its own for the field's response): 39 s on 16 vCPUs (Intel Xeon).", "r²SCAN single point with Berry-phase polarisation, 9 runs (14 atoms, 75 k-points): 6 to 13 s each on 4 vCPUs (AMD EPYC), summing to 81 s.", "Together these used 16 vCPU-minutes."]}}